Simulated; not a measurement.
{"formula": "Ba2YbTaO6", "space_group": "Fm-3m", "property": "relaxed structure and ground state", "method": {"name": "BLYP", "program": "dft", "in_general": "The crystal is relaxed with density functional theory in a plane-wave PAW code, using BLYP, a GGA functional, with spin. DFT starts from a learned potential's guess (PET-MAD or PET-OMat) where that lies near the starting structure, and from the starting structure too where the guess goes far. A few collinear magnetic orders are tried wherever a moment survives, and the relaxation keeps the starting symmetry unless such an order lowers it. All this is at 0 K, for perfectly ordered crystals, without zero-point energy, spin–orbit coupling, a Hubbard U or long-range dispersion forces.", "caveats": ["The ground state's runs didn't search the filling of the open d or f shell, so a state of lower energy, perhaps with a gap, may have been missed."]}, "notes": ["Yb's 4f electrons are in the valence. Functionals often place such levels poorly, and we haven't tested BLYP on them."], "caution": "Some of these results are doubtful; see the notes after them.", "structure": {"cell": {"a": 8.559}, "sites": [["Ba", "8c", 0.25, 0.25, 0.25], ["Yb", "4a", 0, 0, 0], ["Ta", "4b", 0.5, 0.5, 0.5], ["O", "24e", 0.2634, 0, 0]], "relaxed_in": "BLYP", "starting_structure": "a measured one from the Crystallography Open Database", "before_relaxation": {"space_group": "Fm-3m", "cell": {"a": 8.39}, "sites": [["Ba", "8c", 0.25, 0.25, 0.25], ["Yb", "4a", 0, 0, 0], ["Ta", "4b", 0.5, 0.5, 0.5], ["O", "24e", 0.263, 0, 0]]}}, "values": {"volume_Å3_per_atom": 15.67, "density_g_per_cm3": 7.68, "formation_energy_eV_per_atom": -3.141, "band_gap_eV": 0.0, "magnetic_order": "ferromagnetic", "net_spin_moment_μB_per_formula_unit": 1.0, "largest_atomic_spin_moment_μB": 0.84}, "measured": ["Measured at an unlisted temperature: a = 8.390 Å (Taira and Hinatsu, Journal of Solid State Chemistry 150, 31, 2000; COD 1522005). The relaxed volume is 6.2% larger. In the measured cell, the relaxed fractional coordinates put every atom within 0.01 Å of its measured place."], "notes_on_the_results": {"notes": ["Relaxed Ba₂YbTaO₆: space group Fm-3m, 10 atoms in the primitive cell, 15.67 Å³ per atom, 7.68 g/cm³", "Neighbours: Ba has 12 O at 3.03 Å [BaO₁₂ cuboctahedron]. Yb has 6 O at 2.25 Å [YbO₆ octahedron]. Ta has 6 O at 2.02 Å [TaO₆ octahedron]. O has 1 Ta at 2.02 Å, 1 Yb at 2.25 Å and 4 Ba at 3.03 Å. The shortest Ba–Yb distance is 3.71 Å and Ba–Ta 3.71 Å.", "Formation energy: −3.141 eV per atom, from bcc Ba (space group Im-3m), fcc Yb (space group Fm-3m), bcc Ta (space group Im-3m) and O₂ molecules.", "Magnetism: undecided, since the lowest states are too close to rank with confidence. One has opposed spins and no net moment, and the results here are for another, which is ferromagnetic, with a net moment of 1.00 μB per formula unit (μ₀M = 0.074 T). The moments within atomic spheres, whose radii are about 0.4 of each atom's shortest bond and so grow with it, are Yb 0.84 μB.", "This is the lowest state found from 11 collinear starts. On one structure close to the final one, rougher runs with fewer k-points give the states these energies in meV per Yb, by the share of Yb–Yb pairs that are opposed: parallel, 0; 2/3 at 6.05 Å, +1.4; half at 6.05 Å, +19.8. With each relaxed and with the full k-points, the best other state lies 1.4 meV per Yb higher.", "The starting symmetry leaves electrons in a partly filled degenerate level, so strains that split it were tried too, and led to this state.", "Parallel spins gain 56 meV per Yb on leaving the crystal's symmetry, under which the electrons share a degenerate level's orbitals equally. That comes from filling some of those orbitals rather than others, together with the distortion, and mostly from the filling if the atoms hardly move.", "Spin–orbit coupling, which is left out here, splits an f shell's levels by itself, so the real crystal may have no such gain and no such distortion.", "That distortion strains the crystal by up to 0.3%, which is averaged out in the structure above.", "Band gap (BLYP): none, so it is a metal. The density of states at the Fermi level, averaged over about 0.1 eV, is 0.39 per eV per atom. Its spin polarisation is 100%, in favour of the minority spin. It is a half-metal: the majority spin has a gap of 3.42 eV, with the Fermi level 0.28 eV above the gap's lower edge."]}, "run_times": {"this_calculation": ["BLYP single point, 16 runs: from 3 s (10 atoms, 5×5×5 k-mesh, light settings) to 2.0 min (20 atoms, 64 k-points, spin-polarised, light settings) on 4 vCPUs (Intel Xeon), summing to 9.7 min.", "BLYP single point, 3 runs (20 atoms, spin-polarised): from 2.5 min to 5.9 min (both of those: 280 k-points) on 16 vCPUs, summing to 11 min.", "BLYP relaxation (10 atoms, 7×7×7 k-mesh, spin-polarised, 5 steps): 66 s on 4 vCPUs (Intel Xeon).", "BLYP relaxation, 2 runs (10 atoms, spin-polarised): 43 s (8×8×8 k-mesh, 2 steps) and 64 s (6×6×6 k-mesh, 8 steps) on 16 vCPUs (Intel Xeon).", "BLYP single point with band energies (10 atoms, 8×8×8 k-mesh, bands at 162 k-points, spin-polarised): 16 s on 16 vCPUs (AMD EPYC).", "BLYP single point with band energies (10 atoms, 8×8×8 k-mesh, bands at 3 k-points, spin-polarised): 39 s on 4 vCPUs (AMD EPYC).", "Together these used 4.3 vCPU-hours."]}}